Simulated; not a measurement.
{"formula": "PtCuAgIn", "space_group": "F-43m", "property": "plasma frequency and Fermi velocity", "method": {"name": "r²SCAN", "program": "The DFT code and BoltzTraP2 26.3.1", "known_error": "In our tests on 28 metals, its plasma frequencies missed the measured ones by 13% in the median and were mostly too high, most of all in the magnets Fe and FeSn, at 1.7 and 2.6 times the measured."}, "notes": ["BoltzTraP2 interpolated the bands from 120 irreducible k-points. The sums over the Fermi surface are at 300 K, without spin–orbit coupling. The plasma frequency is Drude's, unscreened. All electrons are taken to have one mean free path λ, which isn't calculated. Correlations that make electrons heavier are left out."], "values": {"plasma_frequency_eV": 8.09, "rms_fermi_velocity_1e5_m_per_s": 11.5, "resistivity_times_mean_free_path_1e-16_ohm_m2": 8.64}, "structure": {"cell": {"a": 6.363}, "sites": [["Pt", "4a", 0, 0, 0], ["Cu", "4c", 0.25, 0.25, 0.25], ["Ag", "4b", 0.5, 0.5, 0.5], ["In", "4d", 0.75, 0.75, 0.75]], "relaxed_in": "r²SCAN", "starting_structure": "a calculated one from the Alexandria database"}, "ground_state": {"method": "r²SCAN", "program": "dft", "energy_above_hull_meV_per_atom": 116, "magnetic_order": "none"}, "notes_on_the_results": {"notes": ["On their own k-mesh, these sums have 0.31 states per eV and atom at the Fermi level."]}, "run_times": {"this_property": ["r²SCAN single point with band energies, 3 runs (4 atoms, 9×9×9 k-mesh): from 10 s (bands at 56 k-points) to 14 s (bands at 120 k-points) on 4 vCPUs, summing to 36 s.", "BoltzTraP2, band interpolation and Boltzmann transport, 2 runs (4 atoms, 3 bands): 8 s (56 irreducible k-points) and 10 s (120 irreducible k-points) on 4 vCPUs (AMD EPYC).", "Together these used 3.6 vCPU-minutes."]}}